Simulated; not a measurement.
{"formula": "Sr4RhBr3", "space_group": "P2/c", "property": "electric field gradients and quadrupole couplings", "method": {"name": "r²SCAN+rVV10", "program": "dft", "known_error": "In our tests on 74 crystals, 83 quadrupole couplings of various elements lay typically 10% from the measured ones, and within 25% four times in five, though small ones can be far off."}, "notes": ["The gradients are for atoms at rest. Vzz is the tensor's principal value of largest size. A coupling is the size of eQVzz/h, for the isotope's tabulated quadrupole moment Q (Stone, IAEA, INDC(NDS)-0833, 2021). A site's number counts its element's sites in the structure's order."], "caution": "Some of these results are doubtful; see the notes after them.", "structure": {"cell": {"a": 7.943, "b": 9.281, "c": 7.577, "beta": 108.62}, "sites": [["Sr", "4g", 0.2164, 0.1008, 0.4924], ["Sr", "4g", 0.2232, 0.3383, 0.9628], ["Rh", "2e", 0, 0.8818, 0.25], ["Br", "2e", 0, 0.3967, 0.25], ["Br", "2f", 0.5, 0.1472, 0.25], ["Br", "2f", 0.5, 0.5787, 0.25]], "relaxed_in": "r²SCAN+rVV10", "starting_structure": "a guess, made by putting other elements into a known structure and scaling its cell"}, "values": {"sites": {"Sr1": {"Vzz_1e21_V_per_m2": -5.41, "asymmetry": 0.48, "isotope": "87Sr", "quadrupole_coupling_size_MHz": 39.9, "highest_NQR_line_MHz": 6.53}, "Sr2": {"Vzz_1e21_V_per_m2": -3.45, "asymmetry": 0.24, "isotope": "87Sr", "quadrupole_coupling_size_MHz": 25.4, "highest_NQR_line_MHz": 4.21}, "Rh": {"Vzz_1e21_V_per_m2": -9.97, "asymmetry": 0.08}, "Br1": {"Vzz_1e21_V_per_m2": 2.01, "asymmetry": 0.78, "Vzz_axis": "at 77° to its shortest bond (to Sr)", "isotope": "79Br", "quadrupole_coupling_size_MHz": 15.0, "highest_NQR_line_MHz": 8.25}, "Br2": {"Vzz_1e21_V_per_m2": -2.05, "asymmetry": 0.79, "Vzz_axis": "along b", "isotope": "79Br", "quadrupole_coupling_size_MHz": 15.3, "highest_NQR_line_MHz": 8.42}, "Br3": {"Vzz_1e21_V_per_m2": 2.35, "asymmetry": 0.04, "Vzz_axis": "at 38° to its shortest bond (to Sr)", "isotope": "79Br", "quadrupole_coupling_size_MHz": 17.6, "highest_NQR_line_MHz": 8.78}}}, "ground_state": {"method": "r²SCAN+rVV10", "program": "dft", "energy_above_hull_meV_per_atom": 50, "magnetic_order": "none"}, "notes_on_the_results": {"notes": ["By Löwdin's projections, Br1's p orbital along the axis of Vzz holds 1.79 electrons, and the two across it 1.79 each on average; Br2's p orbital along the axis of Vzz holds 1.81 electrons, and the two across it 1.78 each on average; Br3's p orbital along the axis of Vzz holds 1.79 electrons, and the two across it 1.82 each on average. These counts move charge from anions to cations, so they compare only between sites with like neighbours, and to about 0.03 electron. In our tests an imbalance of under 0.2 electron followed the gradient poorly.", "At Sr1, Sr2 and Rh, a coarser mesh of k-points may change the gradient by up to a quarter, or by 0.04 × 10²¹ V/m² where it is small."]}, "run_times": {"this_property": ["r²SCAN+rVV10 single point with electric field gradients, 2 runs (16 atoms): 22 s (180 k-points) and 77 s (392 k-points) on 16 vCPUs (Intel Xeon).", "r²SCAN+rVV10 single point (16 atoms, 180 k-points): 68 s on 16 vCPUs (Intel Xeon).", "Together these used 45 vCPU-minutes."]}}